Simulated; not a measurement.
{"formula": "Sr2MgAu2Zn", "space_group": "Ibam", "property": "relaxed structure and formation energy", "method": {"name": "r²SCAN", "program": "our DFT code", "known_error": "On alloys and other crystals with few anions or none in our tests, it missed measured formation enthalpies by 0.05 eV per atom and volumes by 1.5% on average. Its competing phases and elements may have used any of our builds. Put on one zero, their energies agreed within 0.13 meV per atom in nine of ten, but about one magnetic run in fifty ended in another state."}, "notes": ["A learned potential took the relaxation's first steps, and DFT finished it. No distortion of lower symmetry was looked for, except any that an order of spins or orbitals brings, so the crystal may be unstable against one.", "The values with spin–orbit coupling rest on a further run, with no atom moved. All the others leave it out. In our tests on six compounds, our DFT code and VASP differed by 0.01 eV per atom on average in the coupling's effect on the formation energy.", "The hull is built from a list of measured and predicted phases of these elements, in the same method. Most of those were relaxed by a learned potential and then loosely by DFT, which in a few left the potential's cell as it was.", "In our tests the cohesive energies of 22 transition metals missed by 0.4 eV per atom on average, and a compound carries its elements' errors in proportion.", "The states at the Fermi level are averaged over about 0.1 eV.", "The formation energy is relative to fcc Sr (ferromagnetic in r²SCAN, unlike the real metal; the moments lower that metal by about 8 meV per Sr atom), hcp Mg, fcc Au and hcp Zn.", "Our list of phases has no other structure of this formula, so none was compared."], "values": {"formation_energy_eV_per_atom": -0.596, "energy_above_hull_meV_per_atom": 30, "cohesive_energy_eV_per_atom": 2.87, "band_gap_eV": 0.0, "states_at_fermi_level_per_eV_per_atom": 0.61, "unenhanced_sommerfeld_coefficient_mJ_per_K2_per_mol_of_atoms": 1.45, "density_g_per_cm3": 7.14, "volume_Å3_per_atom": 25.55, "magnetic_order": "none", "formation_energy_with_spin_orbit_eV_per_atom": -0.61, "band_gap_with_spin_orbit_eV": 0.0, "states_at_fermi_level_with_spin_orbit_per_eV_per_atom": 0.63, "dimensions_of_bonding": 3, "is_polar": false, "nearest_neighbours_Å": {"Au–Zn": 2.72, "Mg–Au": 2.77, "Sr–Au": 3.23}, "neighbours": {"Sr": "5 Au at 3.23 to 3.44 Å, 2 Zn at 3.42 Å, 2 Mg at 3.45 Å and 4 Sr (2 at 3.96 and 2 at 4.02 Å)", "Mg": "4 Au at 2.77 Å, 2 Zn at 3.13 Å, 2 Mg at 3.21 Å and 4 Sr at 3.45 Å [distorted cuboctahedron]", "Au": "2 Zn at 2.72 Å, 2 Mg at 2.77 Å and 5 Sr at 3.23 to 3.44 Å", "Zn": "4 Au at 2.72 Å, 2 Mg at 3.13 Å, 2 Zn at 3.21 Å and 4 Sr at 3.42 Å [distorted cuboctahedron]"}, "lowest_mixture_of_other_formulas": [{"formula": "SrAu", "space_group": "P2_1/m", "share_of_atoms": 0.4, "formation_energy_eV_per_atom": -0.822, "structure_is_from": "the Materials Project"}, {"formula": "Sr2Mg4Au3", "space_group": "P-62m", "share_of_atoms": 0.3, "formation_energy_eV_per_atom": -0.606, "structure_is_by_analogy": true}, {"formula": "SrZn5", "space_group": "Pnma", "share_of_atoms": 0.2, "formation_energy_eV_per_atom": -0.26, "structure_is_from": "the Materials Project"}, {"formula": "SrMgAu", "space_group": "Pnma", "share_of_atoms": 0.1, "formation_energy_eV_per_atom": -0.631, "structure_is_from": "OQMD"}], "energy_above_that_mixture_meV_per_atom": 30}, "structure": {"cell": {"a": 6.265, "b": 15.256, "c": 6.416}, "sites": [["Sr", "8j", 0.245, 0.3295, 0], ["Mg", "4a", 0, 0, 0.25], ["Au", "8j", 0.2442, 0.6039, 0], ["Zn", "4b", 0.5, 0, 0.25]], "relaxed_in": "r²SCAN", "before_relaxation": {"source": "a calculated one from the Alexandria database", "space_group": "Ibam", "cell": {"a": 6.381, "b": 15.219, "c": 6.481}, "sites": [["Sr", "8j", 0.2417, 0.3294, 0], ["Mg", "4a", 0, 0, 0.25], ["Au", "8j", 0.2478, 0.6061, 0], ["Zn", "4b", 0.5, 0, 0.25]]}}, "notes_on_the_results": {"notes": ["No lower state came from starting with parallel spins."]}, "run_times": {"relaxation_and_ground_state": ["The learned potential PET-MAD, first guess at the structure, which DFT may not use (12 atoms): 16 s on 4 vCPUs (AMD EPYC).", "Our DFT code, r²SCAN single point, 4 runs (12 atoms): from 11 s (120 k-points, light settings) to 23 s (120 k-points, spin-polarised, light settings) on 4 vCPUs (AMD EPYC), summing to 72 s.", "Our DFT code, r²SCAN single point (12 atoms, 288 k-points): 10 s on 16 vCPUs (AMD EPYC).", "Our DFT code, r²SCAN relaxation, 2 runs (12 atoms): 16 s (120 k-points, 6 steps) and 20 s (288 k-points, 5 steps) on 16 vCPUs (AMD EPYC).", "Our DFT code, r²SCAN single point with band energies (12 atoms, 147 k-points, bands at 169 k-points): 24 s on 16 vCPUs (AMD EPYC).", "Our DFT code, r²SCAN single point with density of states (12 atoms, 64 k-points, 512-point k-mesh for the density of states): 12 s on 16 vCPUs (AMD EPYC).", "Our DFT code, r²SCAN+SOC single point with density of states (12 atoms, 64 k-points, 512-point k-mesh for the density of states): 47 s on 16 vCPUs (AMD EPYC).", "Together these used 40 vCPU-minutes."]}}